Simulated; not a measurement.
{"formula": "Ca6ZrSe8", "space_group": "Fm-3m", "property": "electronic permittivity and Born charges", "method": {"name": "HSE06 perturbation theory, with the ions held, on the structure from r²SCAN+rVV10", "program": "dft", "known_error": "In our tests of HSE06 on 19 crystals without moments, the electronic permittivity was typically 2% from the measured one, and at worst 35% too low."}, "notes": ["The indices and the reflectance, at normal incidence, hold well below the gap and above the vibrations, and the polarisability is by Clausius and Mossotti's relation.", "Tensors have x along a and y in the plane of a and b, and a Born tensor is that of the atom at its site's listed position, with a row for each direction of the field. An element's sites are numbered in the structure's order.", "The structure's stability wasn't tested in HSE06.", "The remaining notes are on the crystal's structure and ground state.", "The gap in r²SCAN+rVV10 is typically 20 to 30% too narrow, by our tests."], "caution": "Some of these results are doubtful; see the notes after them.", "values": {"electronic_permittivity": 5.21, "refractive_index": 2.28, "principal_refractive_indices": [2.282, 2.282, 2.282], "birefringence": 0.0, "reflectance_below_the_gap": 0.153, "electronic_polarisability_Å3_per_formula_unit": 56.1, "electronic_permittivity_tensor": [[5.21, 0, 0], [0, 5.21, 0], [0, 0, 5.21]], "born_charges_e": [{"site": "Ca", "mean": 2.31, "tensor": [[2.33, 0, 0], [0, 2.3, 0.98], [0, 0.98, 2.3]]}, {"site": "Zr", "mean": 4.38}, {"site": "Se1", "mean": -2.24}, {"site": "Se2", "mean": -2.29, "tensor": [[-2.59, 0, 0], [0, -2.14, 0], [0, 0, -2.14]]}]}, "structure": {"cell": {"a": 11.72}, "sites": [["Ca", "24d", 0, 0.25, 0.25], ["Zr", "4a", 0, 0, 0], ["Se", "8c", 0.25, 0.25, 0.25], ["Se", "24e", 0.2331, 0, 0]], "relaxed_in": "r²SCAN+rVV10", "starting_structure": "a calculated one, made by putting other elements into a structure from the Materials Project or the Crystallography Open Database and relaxing it with the learned potential PET-OMat"}, "ground_state": {"method": "r²SCAN+rVV10", "program": "dft", "energy_above_hull_meV_per_atom": 12, "magnetic_order": "none"}, "notes_on_the_results": {"notes": ["Those differ slightly, which adds to the error of any difference between the runs, and can by itself fail a check.", "The field's first k-mesh was too coarse, so HSE06's response is from a finer one."]}, "run_times": {"this_property": ["HSE06 single point (15 atoms, 16 k-points): 15 s on 16 vCPUs (Intel Xeon).", "HSE06 DFPT permittivity and Born charges with their ground state (15 atoms, 16 k-points, 16-point k-mesh for the field's response in a reduced basis, 2×2×2 k-mesh for the exact exchange in that response): 21 min on 32 vCPUs (Intel Xeon).", "HSE06 DFPT permittivity and Born charges with their ground state (15 atoms, 4×4×4 k-mesh, further k-points of its own for the field's response): 2.8 min on 32 vCPUs (Intel Xeon).", "Together these used 13 vCPU-hours."]}}